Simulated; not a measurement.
{"formula": "YRhIr2B2", "space_group": "Cmmm", "property": "orbital make-up of the electronic states", "method": {"name": "r²SCAN, with Löwdin's projections of the states", "program": "our DFT code", "known_error": "In our tests on 61 crystals, our DFT code and VASP agreed within 0.05 eV on a centre and 1 point on a share nine times in ten, but another choice of orbitals often changes a share by 10 to 60% of itself, and typically moves a centre by 0.1 eV, or by 0.3 for an early metal's d and 0.7 for a metal's p."}, "notes": ["Our DFT code projects the states on free atoms' orbitals, made orthogonal by Löwdin's method, and our own script averages over energy, so counts and shares are approximate.", "A shell's centre is the mean energy of the middle 80% of its filled states, over all its element's atoms, and its marks are the means around their 10% and 90% points. Its count includes its share of the bonds, so a formally empty shell has one too.", "Energies are from the Fermi level, and states are counted down to −12 eV, or −17 for Y 4d and B 2p. A shell may have gaps between its marks, so its centre is a mean and needn't be a level. Weight in a distant band can pull a mark far out, and the centre too.", "Densities of states are of both spins, and are converged to about 5%, except beside narrow peaks and in dips. Those at the Fermi level are averaged over about 0.1 eV, so beside a steep edge they take in its tail.", "The rest of the states lies in shells that aren't named, such as most elements' outer s, or in no orbital, as between the atoms. Most metals' empty p shells aren't projected on, so their neighbours' counts and shares take in part of that weight.", "The d shell of Y is wide enough to take in part of the neighbours' states, so its weight in the filled states and at the Fermi level can be too high.", "These states are calculated without spin–orbit coupling, which would split Ir 5d."], "structure": {"cell": {"a": 5.436, "b": 9.38, "c": 3.123}, "sites": [["Y", "2a", 0, 0, 0], ["Rh", "2c", 0.5, 0, 0.5], ["Ir", "4f", 0.25, 0.25, 0.5], ["B", "4i", 0, 0.3329, 0]], "relaxed_in": "r²SCAN", "starting_structure": "a calculated one, made by putting other elements into a structure from the Materials Project or the Crystallography Open Database and relaxing it with the learned potential PET-OMat"}, "values": {"filled_shells": {"Y 4d": {"electrons_per_atom": 2.0, "centre_eV": -3.15, "lower_mark_eV": -7.2, "upper_mark_eV": -0.6}, "Rh 4d": {"electrons_per_atom": 8.2, "centre_eV": -3.32, "lower_mark_eV": -6.3, "upper_mark_eV": -1.3}, "Ir 5d": {"electrons_per_atom": 7.8, "centre_eV": -3.71, "lower_mark_eV": -6.9, "upper_mark_eV": -1.3}, "B 2p": {"electrons_per_atom": 2.5, "centre_eV": -4.82, "lower_mark_eV": -7.5, "upper_mark_eV": -1.5}}, "states_at_the_fermi_level_per_eV_per_atom": 0.32, "mean_states_per_eV_per_atom_in_ranges_from_the_fermi_level": {"−1.5 to 0 eV": 0.48, "−0.3 to 0 eV": 0.32, "0 to 0.3 eV": 0.3, "0 to 1.5 eV": 0.34}, "shares_at_the_fermi_level_percent": {"Ir 5d": 39, "Rh 4d": 20, "B 2p": 16, "Y 4d": 12, "the rest": 13}, "states_at_the_fermi_level_per_eV_per_atom_of_its_element": {"Y 4d": 0.23, "Rh 4d": 0.39, "Ir 5d": 0.38, "B 2p": 0.15}}, "ground_state": {"method": "r²SCAN", "program": "our DFT code", "energy_above_hull_meV_per_atom": 18, "magnetic_order": "none"}, "notes_on_the_results": {"notes": ["Within 1.5 eV of the Fermi level the density of states, per eV and atom and averaged over about 0.1 eV, is highest (0.91) at the lower end of that range. Within 1.5 eV of the Fermi level it is lowest (0.28) at +0.40 eV."]}, "run_times": {"this_property": ["Our DFT code, r²SCAN single point with density of states (6 atoms, 704 k-points, 4,116-point k-mesh for the density of states): 13 s on 16 vCPUs (AMD EPYC)."]}}